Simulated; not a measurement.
{"formula": "FeICl5", "space_group": "C2/c", "property": "relaxed structure and formation energy", "method": {"name": "r²SCAN+U+rVV10 (U = 2.5 eV on Fe)", "program": "dft", "known_error": "On oxides and halides with a U in our tests, it missed measured formation enthalpies by 0.03 eV per atom and volumes by 2% on average. Its competing phases and elements may have used any of our builds. Put on one zero, their energies agreed within 0.13 meV per atom in nine of ten, but about one magnetic run in fifty ended in another state."}, "notes": ["The values with spin–orbit coupling rest on a further run, with no atom moved and the spins started along c. All the others leave it out.", "The hull is built from a list of measured and predicted phases of these elements, in the same method. Most of those were relaxed by a learned potential and then loosely by DFT, which in a few left the potential's cell as it was.", "The energies of the metals with a U, and of O₂, F₂ and Cl₂, each have a shift that is fitted to measured formation enthalpies.", "A label such as Cl1 counts that element's sites, in the structure's order.", "The formation energy is relative to Fe's fitted energy, solid I₂ and Cl₂'s fitted energy.", "In our tests on five chlorides and bromides, the gap in r²SCAN with a U was up to 1.5 eV too narrow.", "r²SCAN+U+rVV10 can choose the wrong magnetic order, or give one to a crystal that really has none."], "caution": "Some of these results are doubtful; see the notes after them.", "structure": {"cell": {"a": 7.944, "b": 12.245, "c": 8.651, "beta": 90.79}, "sites": [["Fe", "4e", 0, 0.2722, 0.25], ["I", "4a", 0, 0, 0], ["Cl", "4e", 0, 0.887, 0.25], ["Cl", "8f", -0.0828, 0.3666, 0.0517], ["Cl", "8f", 0.2097, 0.1597, 0.1785]], "relaxed_in": "r²SCAN+U+rVV10 (U = 2.5 eV on Fe)", "before_relaxation": {"source": "a calculated one from the Alexandria database", "space_group": "C2/c", "cell": {"a": 7.928, "b": 15.56, "c": 9.07, "beta": 96.39}, "sites": [["Fe", "4e", 0, 0.2958, 0.25], ["I", "4a", 0, 0, 0], ["Cl", "4e", 0, 0.9226, 0.25], ["Cl", "8f", 0.0034, 0.3821, 0.0667], ["Cl", "8f", 0.2064, 0.2102, 0.2256]]}}, "values": {"formation_energy_eV_per_atom": -0.554, "energy_above_hull_meV_per_atom": 154, "band_gap_eV": 0.28, "gap_is_direct": false, "least_direct_gap_eV": 0.89, "density_g_per_cm3": 2.84, "volume_Å3_per_atom": 30.05, "magnetic_order": "ferromagnetic", "kind_of_order_is_decided_in_this_method": false, "net_moment_μB_per_formula_unit": 4.0, "formation_energy_with_spin_orbit_eV_per_atom": -0.561, "band_gap_with_spin_orbit_eV": 0.24, "dimensions_of_bonding": 1, "is_polar": false, "nearest_neighbours_Å": {"Fe–Cl": 2.16, "I–Cl": 2.57}, "neighbours": {"Fe": "4 Cl (2 at 2.16 and 2 at 2.25 Å) [FeCl₄ tetrahedron, angles 105 to 115°]", "I": "4 Cl (2 at 2.57 and 2 at 2.99 Å, the nearest two 180° apart)", "Cl1": "2 I at 2.57 Å (115° apart)", "Cl2": "1 Fe at 2.16 Å", "Cl3": "1 Fe at 2.25 Å and 1 I at 2.99 Å (Fe–Cl–I 98°)"}, "lowest_mixture_of_other_formulas": [{"formula": "FeCl3", "space_group": "R-3", "share_of_atoms": 0.571, "formation_energy_eV_per_atom": -1.054, "structure_is_from": "the Materials Project"}, {"formula": "ICl3", "space_group": "P-1", "share_of_atoms": 0.286, "formation_energy_eV_per_atom": -0.271, "structure_is_from": "the Materials Project"}, {"formula": "ICl", "space_group": "P2_1/c", "share_of_atoms": 0.143, "formation_energy_eV_per_atom": -0.195, "structure_is_from": "the Materials Project"}], "energy_above_that_mixture_meV_per_atom": 154}, "notes_on_the_results": {"notes": ["DFT reaches this structure both by itself and after a learned potential has taken the relaxation's first steps. No distortion of lower symmetry was looked for, except any that an order of spins or orbitals brings, so the crystal may be unstable against one.", "The crystal's relaxation moved far from the starting structure.", "Through its 4 Cl, Fe shares corners with 2 I. Through its 4 Cl, I shares corners with 2 Fe and 2 I (I–Cl–I 115°).", "The strongest bonds, judged by their lengths, form chains and separate FeCl₄ groups, and the shortest contact between those is I–Cl at 2.99 Å.", "The magnetic order is undecided, since the lowest states are too close to rank with confidence.", "The gap depends on the order: in r²SCAN+U+rVV10 and on the same k-points, another state, with opposed spins and no net moment, has a gap that is 0.12 eV wider.", "Occupations of the d shells' natural orbitals, out of 1 for each spin, with U = 2.5 eV on Fe: Fe, majority 1.00 × 3, 0.99 × 2 and minority 0.26, 0.25, 0.23, 0.14, 0.12.", "The electrons with a U may settle in several states, and this is the lowest that a search found in this cell.", "The band gap runs from the top of the valence bands at the zone-boundary point k = (0, 1, 0) in the minority spin to the bottom of the conduction bands at the zone-boundary point k = (0, 1, 0) in the other. The least direct gap within one spin lies at a point near k = (0.65, 0.02, 0.06). Here k is in the reciprocal axes of the conventional cell."]}, "run_times": {"relaxation_and_ground_state": ["The learned potential PET-OMat, first guess at the structure, which DFT may not use (14 atoms): 10 s on 4 vCPUs (AMD EPYC).", "r²SCAN+U+rVV10 single point, 24 runs (spin-polarised): from 7 s (14 atoms, 3×3×3 k-mesh) to 32 s (28 atoms, 18 k-points, light settings) on 16 vCPUs, summing to 6.9 min.", "r²SCAN+U+rVV10 single point, 4 runs (14 atoms): from 27 s (32 k-points, light settings) to 40 s (24 k-points, spin-polarised) on 4 vCPUs (Intel Xeon), summing to 2.1 min.", "r²SCAN+U+rVV10 search for the lowest filling of the orbitals, 3 runs (14 atoms, spin-polarised, light settings): from 53 s (8 k-points) to 5.4 min (6 k-points) on 4 vCPUs (Intel Xeon), summing to 11 min.", "r²SCAN+U+rVV10 relaxation, 8 runs (spin-polarised): from 9 s (14 atoms, 24 k-points, 2 steps) to 85 s (28 atoms, 72 k-points, 6 steps) on 16 vCPUs, summing to 6.1 min.", "r²SCAN+U+rVV10 single point with band energies, 4 runs (14 atoms, spin-polarised): from 14 s (32 k-points, bands at 17 k-points) to 58 s (144 k-points, bands at 115 k-points) on 16 vCPUs, summing to 2.1 min.", "r²SCAN+U+rVV10+SOC single point with band energies (14 atoms, 32 k-points, bands at 17 k-points): 55 s on 16 vCPUs (Intel Xeon).", "Together these used 5.1 vCPU-hours."]}}